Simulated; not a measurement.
{"material": "amorphous Al₇₃La₂₇ oxynitride with 17% N", "nominal_atomic_percent": {"Al": 30.64, "La": 11.33, "N": 9.86, "O": 48.16}, "how_its_cells_were_made": "The learned potential PET-MAD-S 1.6 cooled 6 melts of about 100 atoms (starting temperature 3500 to 3900 K) at 77 to 87 K/ps, with its pressure corrected to DFT's, to 45% of their starting temperature, and then to 300 K in a few ps. VASP, in r²SCAN+rVV10 without spin, then relaxed each glass's atoms and volume at 0 K. Springs kept the hot anions from pairing. So fast a quench leaves more disorder than a real glass has, and the composition may really crystallise or unmix.", "cells": 6, "density": {"method": "The volume that VASP's r²SCAN+rVV10 gave after the learned potential's quench.", "known_error": "It was 4% from the measured density (root mean square) in 45 oxide glasses and dense films.", "g_per_cm3": 4.25}, "thermal_conductivity": {"method": "Calculated by the harmonic theory of Allen and Feldman, in r²SCAN+rVV10 without spin, by our plane-wave PAW DFT code. That relaxed each cell's atoms again at its volume, to 0.003 eV/Å, and found its force constants by perturbation theory, at 500 eV and Γ. They were interpolated to 4×4×4 wavevectors, with the long-ranged forces of the Born charges. A mode's diffusivity sums its couplings to the others by the heat flux, and we gave that sum's delta function a Gaussian's standard deviation of 1.3 meV, which is four spacings of the lower half of the modes. The modes have Bose–Einstein statistics, and the structure is frozen at every temperature. Anharmonicity, the long free paths of sound waves, any electrons' heat and a film's interfaces are left out.", "known_error": "It usually reads low, and it failed its check on films. For about 55 bulk oxide glasses at room temperature, it gave a median 0.8 of the measured value, and 0.65 to 1.1 for eight in ten. About a quarter of those were measured as diffusivities, which we multiplied by our own heat capacities. For 19 oxide and nitride films the median was 0.8 too, but that range was 0.5 to 1.6, and it predicted the changes between one laboratory's films no better than assuming none. In–Zn and In–Ga–Zn oxides read 0.45 to 0.75, and no oxide of Hf or Zr could be checked. Other temperatures are nearly unchecked, and the cold values can be much lower still, as Si₃N₄'s was at 100 K.", "numerical_tests": "In tests on three to fourteen oxide cells each, other k-points, a higher cutoff or HSE06 moved the value at 300 K by under 2%. Twice the atoms moved Al₂O₃'s by 2%, and SiO₂'s by −1 ± 8%. VASP's force constants, with our own sum, agreed within 3% in two cells.", "at_300_k_w_per_m_k": 0.945, "its_standard_error_over_the_cells": 0.01, "by_cell_at_300_k_w_per_m_k": {"1": 0.913, "2": 0.944, "3": 0.972, "4": 0.974, "5": 0.974, "6": 0.893}, "thermal_diffusivity_at_300_k_mm2_per_s": 0.426, "by_temperature_w_per_m_k": {"100 K": 0.406, "150 K": 0.606, "200 K": 0.756, "250 K": 0.866, "300 K": 0.945, "400 K": 1.05, "500 K": 1.11, "600 K": 1.14}}, "minimum_thermal_conductivity": {"method": "Cahill and Pohl's formula, for comparison, with the speeds of sound from Voigt's averages of VASP's r²SCAN+rVV10 elastic constants. For those a learned potential proposed how the ions follow a strain.", "known_error": "For about 75 oxides and nitrides, the value at 300 K was a median 1.0 times the measured one, and 0.7 to 1.6 for eight in ten. Such cells' Young's moduli average about a fifth under the measured ones, so the speeds are probably a tenth low.", "longitudinal_and_transverse_speeds_km_per_s": [6.18, 3.27], "at_300_k_w_per_m_k": 1.1, "at_high_temperature_w_per_m_k": 1.3}, "thermodynamics": {"method": "Our harmonic sums over the same r²SCAN+rVV10 modes of our DFT code, at constant volume.", "known_error": "They weren't checked against measurements. They leave out anharmonicity, expansion, the glass transition and the configurational entropy.", "heat_capacity_j_per_g_k": {"100 K": 0.193, "150 K": 0.301, "200 K": 0.393, "250 K": 0.466, "300 K": 0.523, "400 K": 0.6, "500 K": 0.646, "600 K": 0.674}, "vibrational_entropy_at_300_k_j_per_k_and_mole_of_atoms": 16.9, "zero_point_energy_mev_per_atom": 80.3}, "vibrations": {"method": "Our sums over the same harmonic r²SCAN+rVV10 modes and Allen–Feldman diffusivities of our DFT code, with the cells pooled. A participation ratio is 1 where all atoms share a mode's energy equally.", "known_error": "They weren't checked against measurements. In four cells of various glasses, VASP's wavenumbers agreed within about 5 cm⁻¹ (root mean square). So small a cell describes the lowest band poorly, and overstates a localised mode's participation ratio.", "columns": ["per cent of the modes", "their mean diffusivity in mm²/s", "per cent of the conductivity at 300 K", "their mean participation ratio at Γ", "per cent of the infrared intensity at Γ, by the Born charges of every cell"], "by_wavenumber_per_cm": {"0 to 100": [7.3, 0.583, 14.3, 0.13, 1.5], "100 to 200": [14.2, 0.462, 21.2, 0.33, 5.7], "200 to 300": [14.5, 0.477, 20.8, 0.46, 7.3], "300 to 400": [14.8, 0.473, 18.8, 0.45, 11.6], "400 to 500": [11.2, 0.422, 11.0, 0.42, 10.9], "500 to 600": [9.5, 0.296, 5.5, 0.34, 11.3], "600 to 700": [9.5, 0.25, 3.8, 0.29, 19.4], "700 to 800": [9.6, 0.212, 2.6, 0.22, 19.1], "800 to 900": [7.2, 0.214, 1.6, 0.16, 10.1], "900 to 1000": [2.2, 0.171, 0.3, 0.07, 2.9], "1000 to 1100": [0.1, 0.013, 0.0, 0.02, 0.2]}}, "dielectric_response": {"method": "Perturbation theory in r²SCAN+rVV10 by our DFT code, on a shifted 2×2×2 mesh, with the ions' part from the harmonic modes at Γ. One soft mode can dominate that part in a cell, so these are medians over every cell.", "known_error": "These weren't themselves checked against measurements. In 356 oxide cells both constants were a median 2% above those of a method in VASP, whose static constant erred by about 25% against measured oxides. That one was 1.6 to 1.8 times too high for five of nine films with much La or Zr, and only 0.4 to 0.6 of the four highest measured constants, those of Nb₂O₅, SrTa₂O₆, LaLuO₃ and a bismuth borate.", "electronic_dielectric_constant": 3.55, "static_dielectric_constant": 13.9, "mean_born_charges_e": {"Al": 2.64, "La": 3.98, "N": -2.41, "O": -2.12}}, "run_times": ["r²SCAN+rVV10 relaxation, perturbation theory with a field and Allen–Feldman sums in our DFT code, 6 runs (98 to 100 atoms): 392 to 618 s each on 16 vCPUs (AMD EPYC)."]}